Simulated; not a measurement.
{"formula": "Hf2ZrNiPt2Al3", "space_group": "Amm2", "property": "Bader charges", "method": {"name": "r²SCAN, with Bader's analysis of the density", "program": "our DFT code", "known_error": "In our tests on over 100 crystals, our DFT code's and VASP's mean charges of an element differed by 0.01 e in the median, and by about 0.3 e at most, in perchlorates, where our DFT code's match a calculation with all the electrons."}, "notes": ["A Bader charge is not an oxidation state: in a salt it's usually smaller, and in an alloy it also counts how the atoms share the space.", "Our own script averages the atoms' charges, and gives any maximum of the density on a bond between two like atoms of a non-metal or metalloid to those atoms.", "Electrons between the atoms, as in an electride, count as an atom's unless the density has a maximum there.", "The values leave out spin–orbit coupling."], "structure": {"cell": {"a": 3.528, "b": 12.241, "c": 7.036}, "sites": [["Hf", "4d", 0, 0.1989, 0], ["Zr", "2a", 0, 0, 0.4024], ["Ni", "2a", 0, 0, 0.8035], ["Pt", "4e", 0.5, 0.1683, 0.3003], ["Al", "2b", 0.5, 0, 0.0454], ["Al", "4e", 0.5, 0.1217, 0.6797]], "relaxed_in": "r²SCAN", "starting_structure": "a calculated one from the Open Quantum Materials Database"}, "values": {"mean_charges_e": {"Hf": 1.73, "Zr": 1.67, "Ni": -3.17, "Pt": -3.01, "Al": 1.35}, "mean_basin_volumes_Å3": {"Hf": 13.6, "Zr": 13.7, "Ni": 25.2, "Pt": 28.9, "Al": 9.3}}, "ground_state": {"method": "r²SCAN", "program": "our DFT code", "energy_above_hull_meV_per_atom": 3, "magnetic_order": "none"}, "run_times": {"this_property": ["Our DFT code, r²SCAN single point with Bader charges (9 atoms, 576 k-points): 75 s on 4 vCPUs (AMD EPYC)."]}}